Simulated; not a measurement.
{"formula": "Cu2MnSnSeS3", "space_group": "Cm", "property": "magnetic ordering temperature, exchange couplings and magnons", "method": {"name": "r²SCAN fit to collinear orders' energies, with a classical Monte Carlo", "program": "The DFT code and UppASD 6.0.2", "known_error": "On insulators in our tests, it came within a quarter of the measured ordering temperature for 8 of 17, and was mostly too high."}, "notes": ["These values belong to the calculated collinear order, which may well not be the real one, and another order would have others.", "The couplings are from the energies of collinear orders, with the relaxed crystal held. 18 runs were made, in cells of up to 32 atoms. The k-meshes have 30 to 72 points.", "The Curie–Weiss temperature is much rougher than an ordering temperature, and can have the wrong sign where couplings compete.", "A coupling's neighbours are the number of such pairs that an atom of its first site has, on average.", "With the same couplings, quantum spins S would have mean-field and Curie–Weiss temperatures (S + 1)/S times as large as these classical ones.", "For Cr, Mn, Fe and Ni, r²SCAN's couplings are about 1.2 to 2.2 times too strong (judging by Alaei et al., arXiv:2504.15764). Classical spins order too low, which partly hides that in the temperature.", "The values leave out spin–orbit coupling.", "The remaining notes are on the crystal's structure and ground state.", "r²SCAN can choose the wrong magnetic order, or give one to a crystal that really has none."], "caution": "Some of these results are doubtful; see the notes after them.", "structure": {"cell": {"a": 7.853, "b": 7.848, "c": 6.73, "beta": 125.52}, "sites": [["Cu", "4b", 0, 0.2354, 0], ["Mn", "2a", 0.4947, 0, 0.4724], ["Sn", "2a", 0.9895, 0, 0.4861], ["Se", "2a", 0.3872, 0, 0.7625], ["S", "2a", 0.8722, 0, 0.7526], ["S", "4b", 0.3579, 0.2505, 0.2166]], "relaxed_in": "r²SCAN", "starting_structure": "a calculated one from the Open Quantum Materials Database"}, "values": {"neel_temperature_K": null, "mean_field_temperature_K": null, "curie_weiss_temperature_K": -59, "model_keeps_the_order": null, "magnon_bandwidth_meV": null, "mean_spins_with_what_they_induce_μB": {"Mn": 5.0}, "chief_couplings": [{"pair": "Mn–Mn", "distance_Å": 5.55, "neighbours": 4, "spins": "half opposed", "J_meV": -0.95}, {"pair": "Mn–Mn", "distance_Å": 6.74, "neighbours": 4, "spins": "half opposed", "J_meV": -0.61}, {"pair": "Mn–Mn", "distance_Å": 7.85, "neighbours": 4, "spins": "opposed", "J_meV": -2.22}]}, "ground_state": {"method": "r²SCAN", "program": "dft", "energy_above_hull_meV_per_atom": 20, "magnetic_order": "antiferromagnetic"}, "notes_on_the_results": {"notes": ["They are fitted to E = −Σ J e·e over pairs of unit vectors, so a positive J favours parallel spins. There are 6 couplings, out to 7.9 Å, which take in those of longer bonds. Of the couplings, 2 are too small to tell from none, and taken as none. The fit misses the energies by 0.72 meV per spin, where those energies span 13 meV per spin. So large a misfit could hide weak couplings that matter, so the results are rough.", "All of one atom's couplings add up to: Mn +8.87 meV. In such a sum each counts as positive where it favours this order. In the model, parallel spins lie 12 meV per spin above this order, with the structure held.", "Cooled in UppASD, the model ends in a spiral or canted state, 0.08 meV per spin below this order. That gain is 1.8% of the cooled state's energy. In that state the Mn–Mn pairs at 5.55 Å that are opposed in this order have a mean cosine of +0.99, and the Mn–Mn pairs at 5.55 Å that are parallel in this order have a mean cosine of −0.99. The gain is under twice what the fit misses its own energies by, so it doesn't show which state is really lower.", "In a classical Monte Carlo (UppASD) the cooled state orders at 18 K, against 35 K in mean field. Since that state isn't the collinear order that was calculated, neither of its temperatures is given as a value.", "The remaining notes are on the crystal's structure and ground state.", "Without a U, the gap in r²SCAN of a compound with moments on an open d shell can be several times too narrow."]}, "run_times": {"this_property": ["r²SCAN single point, 18 runs (spin-polarised): from 23 s (16 atoms, 64 k-points) to 64 s (32 atoms, 30 k-points) on 16 vCPUs (AMD EPYC), summing to 11 min.", "UppASD, classical Heisenberg Monte Carlo temperature scan with the model's ground state (2 spins and 12 couplings per cell, supercells of some thousands of spins): 46 s on 16 vCPUs (AMD EPYC).", "Together these used 3.2 vCPU-hours."]}}